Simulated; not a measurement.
{"formula": "NaYbS2", "space_group": "R-3m", "property": "surface energy and work function", "of": {"face": "(1 0 -1 4)", "termination": "S, with NaYb at 0.10 Å beneath it as cut"}, "method": {"name": "r²SCAN on a slab", "program": "dft", "known_error": "In our r²SCAN tests on four faces of Fe and Ni, work functions were 0.25 to 1.0 eV too low, and Fe's mean surface energy matched measurement; other magnets' are untested."}, "notes": ["The slab was started in the crystal's magnetic order, and no other was tried at the face.", "Its f electrons can settle in other orbitals than the crystal's, which isn't checked directly. In our tests that moved a metal's surface energy by about 0.1 J/m², and made an oxide's far too high.", "The surface stress is rough: in our test on one face of a metal, it went from 0.8 to 1.9 N/m with the mesh and the thickness.", "The moments are sizes, for each element's outermost atoms, however deep those lie. Each is within a sphere whose radius is about 0.4 of its atom's shortest bond, so a change in that bond at the face changes the value by that alone.", "The cut breaks 6.4 Na–S (2.90 Å) and 6.4 Yb–S (2.71 Å) bonds per nm², for the two new faces together.", "The slab is bare and stoichiometric. A learned potential (PET-OMat) chose its cut and starting positions, from which r²SCAN relaxed it. A reconstruction may have been missed, and no other thickness was tried.", "The values leave out spin–orbit coupling.", "The remaining notes are on the crystal's structure and ground state.", "r²SCAN binds trivalent Yb too weakly, by about 0.6 eV for each Yb atom beyond its usual error, and divalent YbCl₂ by 0.4, in our tests against measurement. It also puts Yb's filled 4f levels too high, which narrows the gap of a compound of divalent Yb or closes it.", "r²SCAN can give a metal moments that are too large, or that the real one lacks, and can choose the wrong order."], "caution": "The crystal's structure or ground state is in some doubt; see the notes after the results.", "values": {"surface_energy_J_per_m2": 0.5, "work_function_eV": 5.21, "tensile_surface_stress_averaged_over_directions_N_per_m": 0.7, "outer_atoms_move_out_from_slab_middle_A": {"S": 0.04}, "moment_within_spheres_of_topmost_atoms_μB": {"Yb": 0.73}, "their_moment_within_spheres_in_the_crystal_μB": {"Yb": 0.76}}, "structure": {"cell": {"a": 3.95, "c": 19.53}, "sites": [["Na", "3a", 0, 0, 0], ["Yb", "3b", 0, 0, 0.5], ["S", "6c", 0, 0, 0.2415]], "relaxed_in": "r²SCAN", "starting_structure": "a measured one from the Crystallography Open Database", "slab": {"atoms": 32, "thickness_A": 11.2, "surface_cell": {"a": 7.9, "b": 7.95, "gamma": 90.0}}}, "ground_state": {"method": "r²SCAN", "program": "dft", "energy_above_hull_meV_per_atom": 0, "magnetic_order": "antiferromagnetic"}, "notes_on_the_results": {"notes": ["The remaining notes are on the crystal's structure and ground state.", "Learned potentials relaxed some other structures of this formula and put them higher, and DFT didn't calculate them, so one may still be lower.", "With an open 4f shell on Yb, the crystal may really have a gap: in our tests r²SCAN left none in NaYbS₂, to which HSE06 gave 2.2 eV."]}, "run_times": {"this_property": ["The learned potential PET-OMat, first guess at the structure, which DFT may not use (16 atoms): 7 s on 4 vCPUs (AMD EPYC).", "The learned potential PET-OMat, screening and relaxations of candidate slabs, 4 runs: from 26 s (at most 96 atoms, 1 face) to 2.2 min (at most 96 atoms, 12 faces) on 16 vCPUs, summing to 4.8 min.", "r²SCAN relaxation in a fixed cell, 4 runs (spin-polarised, cell with vacuum): from 68 s (32 atoms, 25 k-points, 4 steps) to 7.6 min (64 atoms, 15 k-points, 5 steps) on 16 vCPUs (Intel Xeon), summing to 15 min.", "r²SCAN single point, 7 runs (spin-polarised): from 41 s (16 atoms, 700 k-points) to 13 min (64 atoms, 35 k-points, cell with vacuum) on 16 vCPUs, summing to 31 min.", "Together these used 13 vCPU-hours.", "These runs were for 4 cuts of its faces together."]}}